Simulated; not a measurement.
{"formula": "La8CoNiIr2", "space_group": "Cmmm", "property": "Bader charges", "method": {"name": "r²SCAN, with Bader's analysis of the density", "program": "our DFT code", "known_error": "In our tests on over 100 crystals, our DFT code's and VASP's mean charges of an element differed by 0.01 e in the median, and by about 0.3 e at most, in perchlorates, where our DFT code's match a calculation with all the electrons."}, "notes": ["Sites are numbered by element in the order of the structure's list, and are given only where an element's atoms differ by 0.05 e or more.", "A Bader charge is not an oxidation state: in a salt it's usually smaller, and in an alloy it also counts how the atoms share the space.", "Our own script averages the atoms' charges, and gives any maximum of the density on a bond between two like atoms of a non-metal or metalloid to those atoms.", "Electrons between the atoms, as in an electride, count as an atom's unless the density has a maximum there.", "The values leave out spin–orbit coupling.", "The remaining notes are on the crystal's structure and ground state.", "r²SCAN puts the magnetic metals Cr, Fe and Co too low in energy beside many of their compounds, so one that has been made can seem unstable, most of all where that element is among its competing phases."], "values": {"mean_charges_e": {"La": 1.02, "Co": -1.84, "Ni": -1.79, "Ir": -2.25}, "charges_of_unlike_sites_e": {"La1": 1.07, "La2": 1.09, "La3": 0.95}, "mean_basin_volumes_Å3": {"La": 31.7, "Co": 30.6, "Ni": 32.2, "Ir": 38.5}}, "structure": {"cell": {"a": 9.458, "b": 9.85, "c": 8.438}, "sites": [["La", "4i", 0, 0.3081, 0], ["La", "4j", 0, 0.3107, 0.5], ["La", "8o", 0.1845, 0, 0.2431], ["Co", "2a", 0, 0, 0], ["Ni", "2d", 0, 0, 0.5], ["Ir", "4l", 0, 0.5, 0.2502]], "relaxed_in": "r²SCAN", "starting_structure": "a calculated one from the Alexandria database"}, "ground_state": {"method": "r²SCAN", "program": "our DFT code", "energy_above_hull_meV_per_atom": 55, "magnetic_order": "none"}, "run_times": {"this_property": ["Our DFT code, r²SCAN single point with Bader charges (12 atoms, 240 k-points): 23 s on 16 vCPUs (AMD EPYC)."]}}